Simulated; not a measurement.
{"formula": "Na6MgO4", "space_group": "P6_3mc", "property": "orbital make-up of the electronic states", "method": {"name": "r²SCAN, with Löwdin's projections of the states", "program": "our DFT code", "known_error": "In our tests on 61 crystals, our DFT code and VASP agreed within 0.05 eV on a centre and 1 point on a share nine times in ten, but another choice of orbitals often changes a share by 10 to 60% of itself, and typically moves a centre by 0.1 eV, or by 0.3 for an early metal's d and 0.7 for a metal's p."}, "notes": ["Our DFT code projects the states on free atoms' orbitals, made orthogonal by Löwdin's method, and our own script averages over energy, so counts and shares are approximate.", "A shell's centre is the mean energy of the middle 80% of its filled states, over all its element's atoms, and its marks are the means around their 10% and 90% points. Its count includes its share of the bonds, so a formally empty shell has one too.", "What a shell has below the lowest energy that is counted, as in the 2s bands of N, O and F, is left out, so its count can be short.", "Energies are from the valence-band top, and states are counted down to −12 eV. A shell may have gaps between its marks, so its centre is a mean and needn't be a level. Weight in a distant band can pull a mark far out, and the centre too.", "The shares of the highest filled and the lowest empty state are means over any states that are degenerate with them. Those within 0.3 eV can differ, since a flatter band nearby can outweigh that state.", "The remaining notes are on the crystal's structure and ground state.", "The gap in r²SCAN is typically 20 to 30% too narrow, by our tests."], "caution": "Some of these results are doubtful; see the notes after them.", "structure": {"cell": {"a": 7.544, "c": 5.827}, "sites": [["Na", "6c", 0.1407, 0.8593, 0], ["Na", "6c", 0.4629, 0.5371, 0.3242], ["Mg", "2b", "1/3", "2/3", 0.7205], ["O", "2b", "1/3", "2/3", 0.0548], ["O", "6c", 0.1905, 0.8095, 0.6093]], "relaxed_in": "r²SCAN", "starting_structure": "a calculated one from the Materials Project"}, "values": {"filled_shells": {"O 2p": {"electrons_per_atom": 5.4, "centre_eV": -0.71, "lower_mark_eV": -1.7, "upper_mark_eV": -0.1}}, "shares_within_0.3_eV_of_the_valence_band_top_percent": {"O 2p": 97, "the rest": 3}, "shares_within_0.3_eV_of_the_conduction_band_bottom_percent": {"O 2p": 6, "the rest": 94}, "shares_of_the_highest_filled_state_percent": {"O 2p": 98, "the rest": 2}, "shares_of_the_lowest_empty_state_percent": {"O 2p": 2, "the rest": 98}}, "ground_state": {"method": "r²SCAN", "program": "our DFT code", "energy_above_hull_meV_per_atom": 13, "magnetic_order": "none"}, "notes_on_the_results": {"notes": ["The rest of the states lies in shells that aren't named, such as most elements' outer s, or in no orbital, as between the atoms. At the conduction-band bottom it is so large that the named shells are a poor description. Most metals' empty p shells aren't projected on, so their neighbours' counts and shares take in part of that weight.", "The remaining notes are on the crystal's structure and ground state.", "Learned potentials relaxed some other structures of this formula and put them higher, and DFT didn't calculate them, so one may still be lower."]}, "run_times": {"this_property": ["Our DFT code, r²SCAN single point with density of states (22 atoms, 80 k-points, 810-point k-mesh for the density of states): 34 s on 16 vCPUs (Intel Xeon)."]}}